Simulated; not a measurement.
{"formula": "TaW", "space_group": "Fd-3m", "property": "dilute substitutional solute", "of": {"solute": "Rh"}, "method": {"name": "r²SCAN supercell, relaxed in a fixed cell and corrected for its strain", "program": "dft", "known_error": "In pure non-magnetic metals, plain r²SCAN missed 22 measured heats of solution by 0.13 eV on average and up to 0.5, 32 changes of volume by 0.6 Å³ and up to 3.8, with transition metals' the worst, and 18 bindings with a vacancy by 0.07 eV and up to 0.2, and all three heats at saturation were 0.3 to 0.7 eV too high; no compound was checked."}, "notes": ["One atom of Rh took the place of one of W or Ta in a supercell of 64 atoms that repeats every 11.2 Å, and the atoms were relaxed in the fixed cell. Each of two unlike sites was calculated.", "No site between the atoms was calculated. Each relaxation kept its starting symmetry, so a lower form with less would have been missed. Zero-point motion and the entropy of vibrations are left out.", "The values leave out spin–orbit coupling."], "structure": {"origin_choice": 2, "cell": {"a": 6.449}, "sites": [["Ta", "8a", 0.125, 0.125, 0.125], ["W", "8b", 0.375, 0.375, 0.375]], "relaxed_in": "r²SCAN", "starting_structure": "an ordered model of a disordered alloy, made by putting other elements into a structure from the Materials Project or the Crystallography Open Database and relaxing it with the learned potential PET-OMat"}, "values": {"replaces": "W", "heat_of_solution_from_its_element_eV": -0.7, "chemical_potential_of_the_replaced_atom_for_that_heat_from_its_element_eV": -0.18, "heat_of_solution_at_saturation_eV": 0.67, "change_of_volume_Å3_per_solute_atom": -2.3, "strongest_binding_with_a_neighbouring_vacancy_that_is_not_rare_at_that_chemical_potential_eV": 0.28, "that_vacancy_is_of": "Ta"}, "ground_state": {"method": "r²SCAN", "program": "dft", "energy_above_hull_meV_per_atom": 39, "magnetic_order": "none"}, "notes_on_the_results": {"notes": ["Its heat of solution on W is −0.70 eV, counted from fcc Rh (space group Fm-3m), so dissolving it gives off heat. That is for the growth of the host that favours the solute most, with a chemical potential, counted from the element at 0 K, of −0.18 eV for W, in equilibrium with solid Ta₂W from Alexandria. It would be −0.68 eV on Ta, in the growth that favours each. At saturation the heat on W is 0.67 eV, with chemical potentials, counted from the elements at 0 K, of −1.37 eV for Rh and −0.18 eV for W, in equilibrium with solid Ta₄W₅ (structure by analogy) and solid Ta₃Rh (structure by analogy). That heat depends on how stable solid Ta₄W₅ and solid Ta₃Rh really are, for which only a predicted structure was used. The higher that is, the less dissolves. The host lies 37 meV per atom above its competing phases, which set the chemical potentials. Its own atoms' are on average that much higher, and one element's may be several times that, which would shift the heats.", "Relaxing moves the nearest atoms: 10 Ta by 0.02 Å inwards on average; 4 W by 0.04 Å outwards on average. By the cell's stress and the host's bulk modulus, each atom of Rh would shrink the crystal by 2.3 Å³, or 14% of a mean atom's volume. The Rh has next to no moment.", "Its binding energy with a vacancy of Ta at 3.22 Å is 0.28 eV, so they attract. There the Rh, which is on W, hardly moves towards the empty site or away. With other neighbours it is 0.50 eV for W at 2.79 Å and 0.15 eV for Ta at 2.79 Å. Each is counted from the solute and the vacancy in cells of their own, with every cell corrected for its strain. A lone vacancy takes 3.33 eV on Ta and 4.40 eV on W, in the growth for which the heat of solution is given. A kind that takes over 0.3 eV more than the cheapest is rare, and its binding doesn't count.", "The remaining notes are on the crystal's structure and ground state.", "The crystal lies 39 meV per atom above another structure of this formula, one from OQMD in space group Imma."]}, "run_times": {"this_property": ["Choice of a supercell: 3 s on 16 vCPUs (AMD EPYC).", "r²SCAN single point, 3 runs (4 atoms, 3,456 k-points): 7 to 9 s each on 4 vCPUs (AMD EPYC), summing to 25 s.", "r²SCAN single point, 17 runs: from 50 s (63 atoms, 3×3×3 k-mesh, spin-polarised) to 5.1 min (63 atoms, 6×6×6 k-mesh) on 16 vCPUs (AMD EPYC), summing to 30 min.", "r²SCAN relaxation in a fixed cell, 14 runs (3×3×3 k-mesh): from 32 s (64 atoms, 3 steps) to 1.7 min (63 atoms, 6 steps) on 16 vCPUs (AMD EPYC), summing to 14 min.", "Together these used 12 vCPU-hours.", "Its runs, timed or not, include those on the perfect crystal, but not any shared ones behind its elements' energies and its competing phases."]}}